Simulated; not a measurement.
{"formula": "InSe", "space_group": "C2/m", "property": "point defect", "of": {"defect": "Cl on Se's site"}, "method": {"name": "HSE06 supercell at one k-point, with the atoms held where r²SCAN+rVV10 left them after a search in PBEsol, and corrected for its size", "program": "VASP 6.6.1, with our DFT code for the band gap and the permittivities, and pydefect 0.10.1 for the correction", "known_error": "Twenty donors' levels were 0.13 eV from measured ones on average, but the eight deeper than 0.1 eV were 0.3 off and the worst 1.2."}, "notes": ["Charges from +1 to −1 were calculated, in a supercell of 48 atoms whose images lie 11.1 Å apart. There, at one mean-value k-point, away from Γ, VASP relaxed eight defect structures with PBEsol, and then, with r²SCAN+rVV10, the best at each charge that the defect held. A relaxation stops, often at its first step in the second functional, once it is predicted to gain under 4 meV more in the first or 8 meV in the second, and that gain is counted. One that runs out of steps may have up to 50 meV left. The size correction (after Kumagai and Oba) uses a static permittivity of 11 to 20 by axis.", "Only the nearest neighbours are listed, so longer bonds may be left out.", "A shallow level's depth isn't the hybrid's own, since the model takes its mass and permittivity from the study in r²SCAN.", "The remaining notes are on the crystal's structure and ground state.", "The gap in r²SCAN+rVV10 is typically 20 to 30% too narrow, by our tests."], "caution": "Some of these results are doubtful; see the notes after them.", "values": {"host_band_gap_eV": 1.58, "stable_charges": [1, 0], "transition_levels": [{"charges": "+1/0", "above_valence_band_eV": 1.56, "below_conduction_band_eV": 0.01, "kind": "shallow donor"}]}, "structure": {"cell": {"a": 11.752, "b": 4.106, "c": 4.711, "beta": 110.35}, "sites": [["In", "4i", 0.1131, 0, 0.4644], ["Se", "4i", 0.3424, 0, 0.8506]], "relaxed_in": "r²SCAN+rVV10", "starting_structure": "a calculated one from the Materials Project"}, "ground_state": {"method": "r²SCAN+rVV10", "program": "our DFT code", "energy_above_hull_meV_per_atom": 14, "magnetic_order": "none"}, "notes_on_the_results": {"notes": ["VASP then ran HSE06 on two of the defect's structures and on the perfect cell, with the atoms held. Those are the states that were stable in r²SCAN or might become so, and the hybrid hasn't tested any other charge. The valence-band top is the perfect cell's highest level, moved by r²SCAN's step from its k-point to the true top, and the gap of 1.6 eV is HSE06's by our DFT code.", "As the Fermi level rises through the gap, the defect's charge goes from +1 to 0. (+1/0) is shallow: no deeper state of its electron was found, and a hydrogen-like model with a calculated band mass of 0.26 free-electron masses binds it by roughly 0.015 eV. No negative state was found to be stable in the gap.", "Counting from the valence-band top, the study from r²SCAN+rVV10's energies, in the same gap, has (+1/0) shallow, about 0.015 eV from the conduction-band bottom by a hydrogen-like model.", "At a charge of +1, it has 3 In at 2.68 to 2.81 Å, where Se had 3 In at 2.68 Å, and lies 0.3 Å off the site.", "In HSE06 some of the charge is in a band at a charge of 0, so that state is left out.", "At a charge of −1 the extra electrons spread widely from each of the search's usual starting structures that settled in PBEsol, whose conduction band lies too low. So four distorted starting structures were relaxed again at a k-point where that band lies 0.51 eV higher. The lowest structure that kept those electrons localised wasn't the best at that charge back at the usual k-point. A DX centre isn't ruled out.", "These further numbers aren't settled. A state at a charge of 0 isn't counted, since some of the charge is in a band. If it is counted, then by HSE06's own states, at +1 and 0, (+1/0) lies 0.07 eV below the conduction-band bottom. The energy of so spread an electron depends on the cell. At its one k-point, the perfect crystal's lowest empty level lies 0.20 eV above the conduction-band bottom, and the electron gains up to 0.10 eV by exchange with itself.", "The remaining notes are on the crystal's structure and ground state.", "The crystal lies 14 meV per atom above another structure of this formula, one from the Materials Project in space group R3m."]}, "run_times": {"this_property": ["Our DFT code, r²SCAN single point, 2 runs (4 atoms): 6 s (100 k-points) and 10 s (360 k-points) on 4 vCPUs (AMD EPYC).", "Our DFT code, r²SCAN single point with band energies, 5 runs (4 atoms): from 6 s (100 k-points, bands at 11 k-points) to 10 s (100 k-points, bands at 156 k-points) on 4 vCPUs (AMD EPYC), summing to 38 s.", "Our DFT code, HSE06 single point with band energies (4 atoms, 147 k-points, bands at 8 k-points): 80 s on 16 vCPUs (AMD EPYC).", "Our DFT code, r²SCAN DFPT Γ-point phonons, permittivity and Born charges with their ground state (4 atoms, 147 k-points, 784-point k-mesh for the density and further k-points of its own for the field's response): 34 s on 16 vCPUs (AMD EPYC).", "pydefect, finite-size charge corrections, 10 runs: 2 s each on 4 vCPUs (AMD EPYC), summing to 20 s.", "Its runs, timed or not, include those on the perfect crystal, and the semilocal search for the defect's structures."]}}